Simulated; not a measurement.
{"formula": "LaPdSn3", "space_group": "Cmmm", "property": "Mössbauer parameters", "of": {"nucleus": "119Sn"}, "method": {"name": "r²SCAN", "program": "dft", "known_error": "In our tests its isomer shifts missed 27 measured ones by 0.12 mm/s on average, and its splittings were typically a quarter off, and too large for tin(II)."}, "notes": ["The parameters are for atoms at rest. Velocities are for the γ ray of 23.87 keV. The splitting has the sign of eQVzz, for the excited level's tabulated quadrupole moment Q of −132 mb (Stone, IAEA, INDC(NDS)-0833, 2021). A site's number counts its element's sites in the structure's order.", "The isomer shift is against CaSnO₃ or SnO₂, from the density at the nucleus by a straight line that is fitted to the measured shifts of 27 sites. How well it ranks similar crystals hasn't been tested.", "Spin–orbit coupling is left out, which can move the gradients at and beside Sn. In our tests it moved some heavy elements' by next to nothing, and Bi's in Bi₂Se₃ by over half."], "values": {"sites": {"Sn1": {"isomer_shift_mm_per_s": 1.97, "quadrupole_splitting_mm_per_s": -1.08, "Vzz_1e21_V_per_m2": 12.4, "asymmetry": 0.55, "Vzz_axis": "along a"}, "Sn2": {"isomer_shift_mm_per_s": 1.98, "quadrupole_splitting_mm_per_s": -1.05, "Vzz_1e21_V_per_m2": 12.2, "asymmetry": 0.49, "Vzz_axis": "along c"}, "Sn3": {"isomer_shift_mm_per_s": 1.83, "quadrupole_splitting_mm_per_s": -0.97, "Vzz_1e21_V_per_m2": 11.6, "asymmetry": 0.14, "Vzz_axis": "along a"}}, "mean_isomer_shift_mm_per_s": 1.93}, "structure": {"cell": {"a": 4.602, "b": 24.74, "c": 4.563}, "sites": [["La", "4i", 0, 0.1677, 0], ["Pd", "4j", 0, 0.3875, 0.5], ["Sn", "4i", 0, 0.4426, 0], ["Sn", "4j", 0, 0.0577, 0.5], ["Sn", "4j", 0, 0.2829, 0.5]], "relaxed_in": "r²SCAN", "starting_structure": "a calculated one from the Open Quantum Materials Database"}, "ground_state": {"method": "r²SCAN", "program": "dft", "energy_above_hull_meV_per_atom": 0, "magnetic_order": "none"}, "notes_on_the_results": {"notes": ["By Löwdin's projections, Sn1's valence shell holds 1.41 s and 2.64 p electrons, of which the p orbital along the axis of Vzz holds 0.82 electrons, and the two across it 0.91 each on average; Sn2's valence shell holds 1.41 s and 2.65 p electrons, of which the p orbital along the axis of Vzz holds 0.82 electrons, and the two across it 0.91 each on average; Sn3's valence shell holds 1.34 s and 2.92 p electrons, of which the p orbital along the axis of Vzz holds 0.84 electrons, and the two across it 1.04 each on average. These counts move charge from anions to cations, so they compare only between sites with like neighbours, and to about 0.03 electron. In our tests an imbalance of under 0.2 electron followed the gradient poorly. In a few test crystals an s electron was worth about +3.6 mm/s of shift, and a p electron −0.4."]}, "run_times": {"this_property": ["r²SCAN single point with electric field gradients, 2 runs (10 atoms): 18 s (720 k-points) and 35 s (1,620 k-points) on 16 vCPUs (AMD EPYC).", "r²SCAN single point (10 atoms, 336 k-points): 52 s on 4 vCPUs (AMD EPYC).", "Together these used 18 vCPU-minutes."]}}